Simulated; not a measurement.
{"formula": "La2O3", "space_group": "Ia-3", "property": "relaxed structure and ground state", "method": {"name": "MS2", "program": "VASP 6.6.1", "in_general": "The crystal is relaxed with density functional theory in VASP, a plane-wave PAW code, using MS2, a meta-GGA functional, with spin. DFT starts from a learned potential's guess (PET-MAD or PET-OMat) where that lies near the starting structure, and from the starting structure too where the guess goes far. A few collinear magnetic orders are tried wherever a moment survives, and the relaxation keeps the starting symmetry unless such an order lowers it. All this is at 0 K, for perfectly ordered crystals, without zero-point energy, spin–orbit coupling, a Hubbard U or long-range dispersion forces. VASP gives the energies, forces and stresses, and our own optimiser moves the atoms and the cell, with the stress corrected for the finite cutoff. In our tests, runs on one structure settled in states up to 0.17 eV per atom apart, and volumes were up to 8% too small."}, "values": {"volume_Å3_per_atom": 18.08, "density_g_per_cm3": 5.98, "formation_energy_eV_per_atom": -3.5, "band_gap_eV": 3.72, "least_direct_gap_eV": 3.87, "magnetic_order": "none"}, "structure": {"cell": {"a": 11.31}, "sites": [["La", "8a", 0, 0, 0], ["La", "24d", 0.2787, 0, 0.25], ["O", "48e", 0.1026, 0.1393, 0.6281]], "relaxed_in": "MS2", "starting_structure": "a calculated one from the Materials Project", "before_relaxation": {"space_group": "Ia-3", "cell": {"a": 11.36}, "sites": [["La", "8a", 0, 0, 0], ["La", "24d", 0.2785, 0, 0.25], ["O", "48e", 0.1021, 0.1395, 0.6283]]}}, "measured": ["Measured at an unlisted temperature: a = 11.420 Å (Bommer, Zeitschrift für anorganische und allgemeine Chemie 241, 273, 1939; COD 1537842). Cells that old were often given in kX units, and so may be 0.2% too short. The relaxed volume is 2.9% smaller. Only the cell is compared, since that entry's coordinates are uncertain."], "notes_on_the_results": {"notes": ["Relaxed La₂O₃: space group Ia-3, 40 atoms in the primitive cell, 18.08 Å³ per atom, 5.98 g/cm³", "Neighbours: La1 has 6 O at 2.43 Å [LaO₆ octahedron, angles 78 to 102°]. La2 has 6 O (2 at 2.40, 2 at 2.41 and 2 at 2.49 Å). O has 4 La at 2.40 to 2.49 Å. The shortest La–La distance is 3.78 Å.", "Formation energy: −3.500 eV per atom, from double hcp La (space group P6_3/mmc) and O₂ molecules.", "Magnetism: no moments survive from a start with parallel spins.", "Band gap (MS2): 3.72 eV, indirect, from H to Γ. The least direct gap is 3.87 eV, at Γ."]}, "run_times": {"this_calculation": ["The learned potential PET-MAD, first guess at the structure, which DFT may not use (40 atoms): 15 s on 4 vCPUs (AMD EPYC).", "VASP, MS2 single point (40 atoms, 2×2×2 k-mesh, spin-polarised, light settings): 85 min on 4 vCPUs (AMD EPYC).", "VASP, MS2 single point (40 atoms, 3×3×3 k-mesh): 11 min on 16 vCPUs (AMD EPYC).", "The learned potential PET-OMat, finite-difference Hessian to precondition DFT's relaxation (40 atoms): 10 s on 4 vCPUs (Intel Xeon).", "VASP, MS2 relaxation (40 atoms, 2×2×2 k-mesh, 3 steps): 13 min on 16 vCPUs (Intel Xeon).", "VASP, MS2 single point with band energies (40 atoms, 3×3×3 k-mesh, bands at 40 k-points): 46 min on 16 vCPUs (AMD EPYC).", "Together these used 24 vCPU-hours."]}}